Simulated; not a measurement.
{"formula": "UO", "space_group": "R-3m", "property": "relaxed structure and ground state", "method": {"name": "revPBE+D3", "program": "dft", "in_general": "The crystal is relaxed with density functional theory in a plane-wave PAW code, using revPBE+D3, with spin. That is revPBE, a GGA functional, with the D3(BJ) correction for dispersion forces. DFT starts from a learned potential's guess (PET-MAD or PET-OMat) where that lies near the starting structure, and from the starting structure too where the guess goes far. A few collinear magnetic orders are tried wherever a moment survives, and the relaxation keeps the starting symmetry unless such an order lowers it. All this is at 0 K, for perfectly ordered crystals, without zero-point energy, spin–orbit coupling or a Hubbard U.", "caveats": ["The moments on uranium are the spins alone, without the orbital moment, which opposes the spin and is usually as large or larger. The real moments on uranium, and their order, may be quite different, and in many such metals they vanish.", "Spin–orbit coupling, which is left out, splits the 5f bands of uranium, and DFT can miss strong correlation in them, so the real states at the Fermi level may be quite different.", "The ground state's runs didn't search the filling of the open d or f shell, so a state of lower energy, perhaps with a gap, may have been missed.", "Rock-salt UO is known only with some C or N in place of O. This is the ideal pure compound."]}, "notes": ["The moments on uranium are the spins alone, without the orbital moment, which opposes the spin and is usually as large or larger. The real moments on uranium, and their order, may be quite different, and in many such metals they vanish.", "Uranium has no stable isotope, so this crystal is radioactive."], "structure": {"cell": {"a": 3.279, "c": 8.996}, "sites": [["U", "3a", 0, 0, 0], ["O", "3b", 0, 0, 0.5]], "relaxed_in": "revPBE+D3", "starting_structure": "a calculated one from the Materials Project", "before_relaxation": {"space_group": "Fm-3m", "cell": {"a": 4.863}, "sites": [["U", "4a", 0, 0, 0], ["O", "4b", 0.5, 0.5, 0.5]]}}, "values": {"volume_Å3_per_atom": 13.96, "density_g_per_cm3": 15.11, "formation_energy_eV_per_atom": -2.112, "band_gap_eV": 0.0, "magnetic_order": "antiferromagnetic", "net_spin_moment_μB_per_formula_unit": 0.0, "largest_atomic_spin_moment_μB": 1.54}, "notes_on_the_results": {"notes": ["Relaxed UO: space group R-3m, 2 atoms in the primitive cell, 13.96 Å³ per atom, 15.11 g/cm³", "The crystal began in space group Fm-3m with 2 atoms in the primitive cell, and lost some of that symmetry.", "Neighbours: U has 6 O at 2.41 Å [UO₆ octahedron, angles 86 to 94°]. O has 6 U at 2.41 Å. The shortest U–U distance is 3.28 Å.", "Formation energy: −2.112 eV per atom, from α-U (space group Cmcm) and O₂ molecules.", "Magnetism: undecided, since the lowest states are too close to rank with confidence. One has a net moment of 1.9 μB per formula unit, and the results here are for another, which is antiferromagnetic, with no net moment. Spins are parallel out to 3.28 Å, and opposed in all of the U–U pairs at 3.55 Å and in all at 4.83 Å. The spins form alternating (001) layers, 3.0 Å apart. In the usual cubic axes of the undistorted crystal, they are (111) layers. The pairs that O bridges at over 140° are U–O–U at 4.83 Å (180°), all opposed. The moments within atomic spheres, whose radii are about 0.4 of each atom's shortest bond and so grow with it, are U ±1.54 μB.", "This is the lowest state found from 15 collinear starts. On the structure relaxed from parallel spins, rougher runs with fewer k-points give the states these energies in meV per U, by the share of U–U pairs that are opposed: parallel, 0; 1/4 at 3.40 Å and half at 4.81 Å, +37; 1/3 at 3.40 Å and 1/3 at 4.81 Å, +51; this order (half at 3.40 Å and all at 4.81 Å), +51. With each relaxed and with the full k-points, this state lies 2.5 meV per U below parallel spins. The list leaves out further states, from +94 up.", "This order ends lower than in the list, after a relaxation that strains the crystal by up to 7.6%.", "Band gap (revPBE+D3): none, so it is a metal. The density of states at the Fermi level, averaged over about 0.1 eV, is 1.26 per eV per atom. Spin–orbit coupling, which is left out, splits the 5f bands of uranium, and DFT can miss strong correlation in them, so the real states at the Fermi level may be quite different."]}, "run_times": {"this_calculation": ["The learned potential PET-OMat, first guess at the structure, which DFT may not use (2 atoms): 12 s on 4 vCPUs (AMD EPYC).", "revPBE+D3 single point, 24 runs: from 1 s (2 atoms, 9×9×9 k-mesh, light settings) to 12 s (8 atoms, 256 k-points, spin-polarised, light settings) on 4 vCPUs, summing to 99 s.", "revPBE+D3 single point (8 atoms, 2,000 k-points, spin-polarised): 32 s on 16 vCPUs (Intel Xeon).", "revPBE+D3 relaxation, 4 runs (spin-polarised): from 14 s (2 atoms, 15×15×15 k-mesh, 4 steps) to 65 s (4 atoms, 864 k-points, 9 steps) on 4 vCPUs (Intel Xeon), summing to 2.3 min.", "revPBE+D3 relaxation, 3 runs (spin-polarised): from 18 s (8 atoms, 432 k-points, 2 steps) to 53 s (8 atoms, 432 k-points, 9 steps) on 16 vCPUs (Intel Xeon), summing to 1.8 min.", "revPBE+D3 single point with band energies (4 atoms, 4,000 k-points, bands at 396 k-points, spin-polarised): 17 s on 16 vCPUs (Intel Xeon).", "s-dftd3, D3 dispersion energies at several volumes (4 atoms): 1 s on 4 vCPUs (AMD EPYC).", "Together these used 58 vCPU-minutes."]}}